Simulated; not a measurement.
{"formula": "Fe2NiPt", "space_group": "Pmmm", "property": "electric field gradients and quadrupole couplings", "method": {"name": "r²SCAN", "program": "our DFT code", "known_error": "These runs use our DFT code's usual PAW data, as the ground state did."}, "notes": ["The gradients are for atoms at rest. Vzz is the tensor's principal value of largest size. A coupling is the size of eQVzz/h, for the isotope's tabulated quadrupole moment Q (Stone, IAEA, INDC(NDS)-0833, 2021).", "Spin–orbit coupling is left out, which can move the gradients at and beside Pt. In our tests it moved some heavy elements' by next to nothing, and Bi's in Bi₂Se₃ by over half.", "We haven't compared a gradient at Pt with measurement, so the known error doesn't cover it.", "The gradients are those of the magnetic state, whose order, uneven filling of the orbitals or slight distortion can give a site a gradient or an asymmetry that the structure's symmetry forbids. Where it makes a site's atoms differ, the largest is given. An NQR line leaves out the hyperfine field of that order, which would split it.", "The remaining notes are on the crystal's structure and ground state.", "r²SCAN puts the magnetic metals Cr, Fe and Co too low in energy beside many of their compounds, so one that has been made can seem unstable, most of all where that element is among its competing phases.", "r²SCAN can give a metal moments that are too large, or that the real one lacks, and can choose the wrong order."], "caution": "Some of these results are doubtful; see the notes after them.", "values": {"sites": {"Fe": {"Vzz_1e21_V_per_m2": 3.07, "asymmetry": 0.75}, "Ni": {"Vzz_1e21_V_per_m2": 2.21, "asymmetry": 0.14, "isotope": "61Ni", "quadrupole_coupling_size_MHz": 8.67, "highest_NQR_line_MHz": 4.35}, "Pt": {"Vzz_1e21_V_per_m2": 11.0, "asymmetry": 0.94, "Vzz_axis": "along b"}}}, "structure": {"cell": {"a": 2.663, "b": 3.624, "c": 5.236}, "sites": [["Fe", "2q", 0, 0, 0.2332], ["Ni", "1f", 0.5, 0.5, 0], ["Pt", "1h", 0.5, 0.5, 0.5]], "relaxed_in": "r²SCAN", "starting_structure": "a calculated one from the Alexandria database"}, "ground_state": {"method": "r²SCAN", "program": "our DFT code", "energy_above_hull_meV_per_atom": 28, "magnetic_order": "ferromagnetic"}, "notes_on_the_results": {"notes": ["By Löwdin's projections in our DFT code, Pt's d orbitals hold 9.08 electrons, and dxy + dx²−y² − (dxz + dyz)/2 − dz² is −0.05, with z along the axis of Vzz. These counts move charge from anions to cations, so they compare only between sites with like neighbours, and to about 0.03 electron. A positive imbalance makes Vzz more positive, but uneven p orbitals, which aren't counted, often outweigh it.", "The gradient at Pt is what is left of large parts that cancel.", "The gradient at Ni is less sure than the known error says. In our repeats of gradients over 0.3 × 10²¹ V/m² that passed our other checks, our DFT code's and VASP's sizes differed by over a quarter at 17 of 48 sites of Ni, against 4% of the sites of most other elements.", "At Fe and Ni, a coarser mesh of k-points may change the gradient by up to a quarter, or by 0.04 × 10²¹ V/m² where it is small.", "Where the asymmetry is near 1, Vzz's sign and axis say little.", "The remaining notes are on the crystal's structure and ground state.", "The crystal lies 28 meV per atom above another structure of this formula, one from Alexandria in space group P4/mmm."]}, "run_times": {"this_property": ["Our DFT code, r²SCAN single point with electric field gradients (4 atoms, 19,140 k-points, spin-polarised): 54 s on 16 vCPUs (Intel Xeon).", "Our DFT code, r²SCAN single point with electric field gradients on a coarser k-mesh as a check (4 atoms, 7,392 k-points, spin-polarised): 64 s on 16 vCPUs (Intel Xeon).", "Our DFT code, r²SCAN single point (4 atoms, 3,978 k-points, spin-polarised): 28 s on 16 vCPUs (AMD EPYC).", "Together these used 39 vCPU-minutes."]}}